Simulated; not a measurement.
{"formula": "K3Nd(C2O4)3·3H2O", "space_group": "P-1", "property": "electric field gradients and quadrupole couplings", "method": {"name": "r²SCAN+rVV10", "program": "our DFT code", "known_error": "In our tests on 74 crystals, 83 quadrupole couplings of various elements lay typically 10% from the measured ones, and within 25% four times in five, though small ones can be far off."}, "notes": ["The gradients are for atoms at rest. Vzz is the tensor's principal value of largest size. A coupling is the size of eQVzz/h, for the isotope's tabulated quadrupole moment Q (Stone, IAEA, INDC(NDS)-0833, 2021). A site's number counts its element's sites in the structure's order.", "Our tests had no ²H. Where water or a CH₃, NH₃ or NH₄ group turns, a measured coupling is an average, and can be far smaller.", "Any hyperfine field from the 4f moments of Nd is left out.", "The remaining notes are on the crystal's structure and ground state.", "Nd is calculated as trivalent, with its 4f electrons held in the core, so their moment and levels are left out. Its PAW file is pslibrary's, regenerated with an added f projector that was set by agreement with VASP.", "The gap in r²SCAN+rVV10 is usually too narrow, but the 4f levels that are left out, above all Pr's and Tb's, can really lie inside a wide gap, and make the real one narrower still."], "caution": "Some of these results are doubtful; see the notes after them.", "values": {"sites": {"K1": {"Vzz_1e21_V_per_m2": 0.61, "asymmetry": 0.4, "Vzz_axis": "at 81° to its shortest bond (to O)", "isotope": "39K", "quadrupole_coupling_size_MHz": 0.892, "highest_NQR_line_MHz": 0.457}, "K2": {"Vzz_1e21_V_per_m2": -2.02, "asymmetry": 0.45, "Vzz_axis": "towards a neighbouring O", "isotope": "39K", "quadrupole_coupling_size_MHz": 2.94, "highest_NQR_line_MHz": 1.52}, "K3": {"Vzz_1e21_V_per_m2": 1.37, "asymmetry": 0.86, "Vzz_axis": "at 67° to its shortest bond (to O)", "isotope": "39K", "quadrupole_coupling_size_MHz": 2.0, "highest_NQR_line_MHz": 1.12}, "Nd": {"Vzz_1e21_V_per_m2": null}, "H1": {"Vzz_1e21_V_per_m2": 3.39, "asymmetry": 0.14, "isotope": "2H", "quadrupole_coupling_size_MHz": 0.234, "highest_NQR_line_MHz": 0.184}, "H2": {"Vzz_1e21_V_per_m2": 3.75, "asymmetry": 0.11, "isotope": "2H", "quadrupole_coupling_size_MHz": 0.259, "highest_NQR_line_MHz": 0.201}, "H3": {"Vzz_1e21_V_per_m2": 3.75, "asymmetry": 0.14, "isotope": "2H", "quadrupole_coupling_size_MHz": 0.259, "highest_NQR_line_MHz": 0.203}, "H4": {"Vzz_1e21_V_per_m2": 3.05, "asymmetry": 0.14, "isotope": "2H", "quadrupole_coupling_size_MHz": 0.211, "highest_NQR_line_MHz": 0.165}, "H5": {"Vzz_1e21_V_per_m2": 3.84, "asymmetry": 0.13, "isotope": "2H", "quadrupole_coupling_size_MHz": 0.265, "highest_NQR_line_MHz": 0.207}, "H6": {"Vzz_1e21_V_per_m2": 3.56, "asymmetry": 0.12, "isotope": "2H", "quadrupole_coupling_size_MHz": 0.246, "highest_NQR_line_MHz": 0.192}, "C1": {"Vzz_1e21_V_per_m2": 3.76, "asymmetry": 0.24}, "C2": {"Vzz_1e21_V_per_m2": 3.72, "asymmetry": 0.27}, "C3": {"Vzz_1e21_V_per_m2": 3.9, "asymmetry": 0.33}, "C4": {"Vzz_1e21_V_per_m2": 3.86, "asymmetry": 0.32}, "C5": {"Vzz_1e21_V_per_m2": 3.72, "asymmetry": 0.24}, "C6": {"Vzz_1e21_V_per_m2": 3.8, "asymmetry": 0.23}, "O1": {"Vzz_1e21_V_per_m2": -12.2, "asymmetry": 0.62, "isotope": "17O", "quadrupole_coupling_size_MHz": 7.58, "highest_NQR_line_MHz": 2.13}, "O2": {"Vzz_1e21_V_per_m2": -12.1, "asymmetry": 0.53, "isotope": "17O", "quadrupole_coupling_size_MHz": 7.49, "highest_NQR_line_MHz": 2.14}, "O3": {"Vzz_1e21_V_per_m2": -13.5, "asymmetry": 0.29, "isotope": "17O", "quadrupole_coupling_size_MHz": 8.37, "highest_NQR_line_MHz": 2.47}, "O4": {"Vzz_1e21_V_per_m2": -12.1, "asymmetry": 0.52, "isotope": "17O", "quadrupole_coupling_size_MHz": 7.48, "highest_NQR_line_MHz": 2.14}, "O5": {"Vzz_1e21_V_per_m2": -13.9, "asymmetry": 0.3, "isotope": "17O", "quadrupole_coupling_size_MHz": 8.57, "highest_NQR_line_MHz": 2.53}, "O6": {"Vzz_1e21_V_per_m2": -11.8, "asymmetry": 0.65, "isotope": "17O", "quadrupole_coupling_size_MHz": 7.33, "highest_NQR_line_MHz": 2.05}, "O7": {"Vzz_1e21_V_per_m2": -12.4, "asymmetry": 0.63, "isotope": "17O", "quadrupole_coupling_size_MHz": 7.67, "highest_NQR_line_MHz": 2.16}, "O8": {"Vzz_1e21_V_per_m2": -13.8, "asymmetry": 0.78, "isotope": "17O", "quadrupole_coupling_size_MHz": 8.54, "highest_NQR_line_MHz": 2.34}, "O9": {"Vzz_1e21_V_per_m2": -13.6, "asymmetry": 0.28, "isotope": "17O", "quadrupole_coupling_size_MHz": 8.41, "highest_NQR_line_MHz": 2.49}, "O10": {"Vzz_1e21_V_per_m2": -12.7, "asymmetry": 0.79, "isotope": "17O", "quadrupole_coupling_size_MHz": 7.89, "highest_NQR_line_MHz": 2.16}, "O11": {"Vzz_1e21_V_per_m2": -11.9, "asymmetry": 0.53, "isotope": "17O", "quadrupole_coupling_size_MHz": 7.4, "highest_NQR_line_MHz": 2.11}, "O12": {"Vzz_1e21_V_per_m2": -13.4, "asymmetry": 0.38, "isotope": "17O", "quadrupole_coupling_size_MHz": 8.28, "highest_NQR_line_MHz": 2.42}, "O13": {"Vzz_1e21_V_per_m2": -12.3, "asymmetry": 0.57, "isotope": "17O", "quadrupole_coupling_size_MHz": 7.58, "highest_NQR_line_MHz": 2.15}, "O14": {"Vzz_1e21_V_per_m2": -13.9, "asymmetry": 0.83, "isotope": "17O", "quadrupole_coupling_size_MHz": 8.58, "highest_NQR_line_MHz": 2.33}, "O15": {"Vzz_1e21_V_per_m2": -12.3, "asymmetry": 0.53, "isotope": "17O", "quadrupole_coupling_size_MHz": 7.58, "highest_NQR_line_MHz": 2.17}}}, "structure": {"cell": {"a": 8.405, "b": 9.261, "c": 9.626, "alpha": 97.77, "beta": 90, "gamma": 95.8}, "sites": [["K", "2i", 0.0472, 0.3137, 0.387], ["K", "2i", 0.2932, 0.1385, 0.1105], ["K", "2i", 0.3438, 0.7905, 0.3027], ["Nd", "2i", 0.2317, 0.3544, 0.7732], ["H", "2i", 0.1383, 0.8557, 0.9747], ["H", "2i", 0.2731, 0.101, 0.5289], ["H", "2i", 0.2728, 0.7616, 0.9967], ["H", "2i", 0.3775, 0.2363, 0.4933], ["H", "2i", 0.3764, 0.0103, 0.7964], ["H", "2i", 0.4289, 0.8859, 0.6898], ["C", "2i", 0.0353, 0.4594, 0.0568], ["C", "2i", 0.0356, 0.9281, 0.3215], ["C", "2i", 0.0696, 0.0194, 0.7912], ["C", "2i", 0.3259, 0.6183, 0.5985], ["C", "2i", 0.4701, 0.5769, -0.0005], ["C", "2i", 0.4929, 0.5806, 0.6474], ["O", "2i", 0.0005, 0.798, 0.3466], ["O", "2i", 0.0084, 0.5068, 0.8192], ["O", "2i", 0.026, 0.9005, 0.8328], ["O", "2i", 0.1302, 0.367, 0.0171], ["O", "2i", 0.1476, 0.0161, 0.375], ["O", "2i", 0.1938, 0.1036, 0.8324], ["O", "2i", 0.2139, 0.5142, 0.5906], ["O", "2i", 0.2136, 0.8374, 0.0466], ["O", "2i", 0.3112, 0.7442, 0.573], ["O", "2i", 0.3404, 0.1863, 0.5738], ["O", "2i", 0.3516, 0.5849, 0.9232], ["O", "2i", 0.3904, 0.3244, 0.3506], ["O", "2i", 0.4554, 0.3163, 0.925], ["O", "2i", 0.4707, 0.9642, 0.7631], ["O", "2i", 0.4954, 0.4544, 0.682]], "relaxed_in": "r²SCAN+rVV10", "starting_structure": "a calculated one from the Materials Project"}, "ground_state": {"method": "r²SCAN+rVV10", "program": "our DFT code", "energy_above_hull_meV_per_atom": 54, "magnetic_order_without_4f_moments": "none"}, "notes_on_the_results": {"notes": ["In 10²¹ V/m², Vzz comes out as −1.84 (asymmetry 0.95) at Nd. That isn't given as a value, since the 4f electrons are frozen as a round shell, which leaves out their own gradient.", "Where the asymmetry is near 1, Vzz's sign and axis say little."]}, "run_times": {"this_property": ["Our DFT code, r²SCAN+rVV10 single point with electric field gradients (62 atoms, 60 k-points): 49 s on 16 vCPUs (AMD EPYC)."]}}